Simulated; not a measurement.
{"formula": "RbK2TlI4", "space_group": "P2/m", "property": "refractive index and optical absorption", "method": {"name": "r²SCAN with spin–orbit coupling, by independent particles, with the shift that would give HSE06's gap without the coupling, and without excitons, local fields or phonons", "program": "dft", "known_error": "In our tests it missed 15 measured gaps of compounds of Tl, Pb or Bi by 0.4 eV on average, mostly too low, and eight refractive indices were 4% too high."}, "notes": ["Each transition is smeared by 0.1 eV, which limits how well an onset is placed.", "In our tests on five halides of Tl or Pb, HSE06's gap with the coupling was 0.4 to 1.0 eV narrower than the measured one.", "The remaining notes are on the crystal's structure and ground state.", "Without spin–orbit coupling, the gap in r²SCAN+rVV10 of a halide of Tl or Pb is typically about 10% too narrow.", "With spin–orbit coupling a gap in r²SCAN+rVV10 is usually too narrow, so it needn't be nearer the real one than the gap without."], "structure": {"cell": {"a": 8.643, "b": 4.989, "c": 8.683, "beta": 109.35}, "sites": [["Rb", "1a", 0, 0, 0], ["K", "1f", 0, 0.5, 0.5], ["K", "1g", 0.5, 0, 0.5], ["Tl", "1e", 0.5, 0.5, 0], ["I", "2m", 0.2539, 0, 0.7457], ["I", "2n", 0.2584, 0.5, 0.2582]], "relaxed_in": "r²SCAN+rVV10", "starting_structure": "a calculated one from the Alexandria database"}, "values": {"refractive_index_at_long_wavelengths": 1.88, "electronic_permittivity": 3.53, "refractive_index_at_589_nm": 1.95, "refractive_index_at_589_nm_by_polarisation": {"nearly perpendicular to the bc plane": 1.94, "along b": 1.95, "at 6° from c": 1.96}, "birefringence_at_long_wavelengths": 0.011, "birefringence_at_589_nm": 0.014, "abbe_number": 16, "onset_of_direct_absorption_at_1_per_μm_eV": 3.86, "onset_above_band_gap_eV": 0.02, "onset_of_direct_absorption_at_10_per_μm_eV": 4.08, "direct_absorption_at_589_nm_per_μm": 0, "efficiency_of_an_ideal_solar_cell_0.5_μm_thick_by_direct_absorption_percent": 0.1}, "ground_state": {"method": "r²SCAN+rVV10", "program": "dft", "energy_above_hull_meV_per_atom": 9, "magnetic_order": "none"}, "notes_on_the_results": {"notes": ["Every transition is moved up by 0.34 eV, which without the coupling would make the least direct gap 4.30 eV, as in HSE06. The coupling narrows r²SCAN's least direct gap by 0.44 eV, to 3.52 eV, which the shift makes 3.86 eV. It narrows r²SCAN's band gap by 0.42 eV, and the same change turns the 4.26 eV in HSE06 into 3.84 eV.", "The polarisations' onsets lie close together: their spread, from where one reaches 1 per μm to where all do, is 0.01 eV.", "Up to 11 eV, the mean ε₂, smoothed by 0.1 eV, has peaks of 3.1 at 4.9 eV, 4.5 at 6.9 eV and 3.9 at 8.5 eV.", "Without the coupling, by the same functional and shift, absorption would reach 1 per μm at 4.32 eV, which is 0.06 eV above its band gap of 4.26 eV; the spread between polarisations would be 0.28 eV; the index at 589 nm would be 1.92; the Abbe number would be 19.1; a film's efficiency would be 0.0%."]}, "run_times": {"this_property": ["r²SCAN single point, 2 runs (8 atoms): 11 s (32 k-points) and 25 s (120 k-points) on 4 vCPUs (Intel Xeon).", "r²SCAN single point with band energies, 3 runs (8 atoms, 32 k-points): from 28 s (bands at 25 k-points) to 48 s (bands at 69 k-points) on 4 vCPUs (Intel Xeon), summing to 1.9 min.", "HSE06 single point with band energies (8 atoms, 18 k-points, bands at 7 k-points): 15 s on 16 vCPUs (Intel Xeon).", "r²SCAN+SOC single point with band energies (8 atoms, 32 k-points, with a search for the band edges over many further k-points): 10 s on 16 vCPUs (AMD EPYC).", "r²SCAN+SOC single point with independent-particle optics (8 atoms, 45 k-points, 1,215-point k-mesh for the optics, 226 bands): 5.0 min on 16 vCPUs (AMD EPYC).", "r²SCAN single point with independent-particle optics (8 atoms, 45 k-points, 1,215-point k-mesh for the optics, 113 bands): 40 s on 16 vCPUs (Intel Xeon).", "r²SCAN single point with independent-particle optics (8 atoms, 54 k-points, 113 bands, k·p interpolation between the k-points): 3.0 min on 4 vCPUs (Intel Xeon).", "Together these used 2.0 vCPU-hours."]}}